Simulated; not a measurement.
{"formula": "Tl", "space_group": "P6_3/mmc", "property": "surface energy and work function", "of": {"face": "(1 0 -1 0)", "termination": "Tl, with Tl at 2.04 Å beneath it as cut"}, "method": {"name": "r²SCAN on a slab", "program": "dft", "known_error": "In our r²SCAN tests, work functions were 0.2 eV too low on average and up to 0.7 (37 faces of 16 crystals), and five elements' mean surface energies within 21% of measurement; compounds' are untested."}, "notes": ["The surface stress is rough: in our test on one face of a metal, it went from 0.8 to 1.9 N/m with the mesh and the thickness.", "The cut breaks 40.7 Tl–Tl (3.45 to 3.54 Å) bonds per nm², for the two new faces together.", "The slab is bare and stoichiometric. A learned potential (PET-OMat) chose its cut and starting positions, from which r²SCAN relaxed it. A reconstruction may have been missed, and no other thickness was tried.", "The values leave out spin–orbit coupling."], "caution": "The crystal's structure or ground state is in some doubt; see the notes after the results.", "values": {"surface_energy_J_per_m2": 0.43, "work_function_eV": 3.68, "tensile_surface_stress_averaged_over_directions_N_per_m": 1.1, "outer_atoms_move_out_from_slab_middle_A": {"Tl": -0.16}}, "measured": ["Measured on Tl (phase not stated): mean surface energy 0.56 J/m² (553 K).", "Measured on Tl (phase not stated): mean surface energy 0.562 J/m² (545 K, in vacuum or argon).", "Measured on Tl (P63/mmc): work function 3.84 eV (contact potential difference).", "Measured on Tl (P63/mmc): work function 3.7 eV (average of many determinations)."], "structure": {"cell": {"a": 3.54, "c": 5.548}, "sites": [["Tl", "2c", "1/3", "2/3", 0.25]], "relaxed_in": "r²SCAN", "starting_structure": "a measured one from the Crystallography Open Database", "slab": {"atoms": 10, "thickness_A": 15.3, "surface_cell": {"a": 3.54, "b": 5.55, "gamma": 90.0}}}, "ground_state": {"method": "r²SCAN", "program": "dft", "energy_above_hull_meV_per_atom": 0, "magnetic_order": "none"}, "notes_on_the_results": {"notes": ["Another cut of this face gives 0.34 J/m².", "The remaining notes are on the crystal's structure and ground state.", "Its volume ends 5% larger than in the measured structure from which it began, which is beyond the usual error."]}, "run_times": {"this_property": ["The learned potential PET-OMat, first guess at the structure, which DFT may not use (2 atoms): 7 s on 4 vCPUs (Intel Xeon).", "The learned potential PET-OMat, screening and relaxations of candidate slabs, 3 runs (at most 112 atoms): from 17 s (1 face) to 93 s (12 faces) on 16 vCPUs (AMD EPYC), summing to 2.2 min.", "r²SCAN relaxation in a fixed cell (6 atoms, 121 k-points, cell with vacuum, 3 steps): 9 s on 4 vCPUs (Intel Xeon).", "r²SCAN relaxation in a fixed cell, 4 runs (cell with vacuum): from 8 s (10 atoms, 77 k-points, 3 steps) to 29 s (12 atoms, 66 k-points, 7 steps) on 16 vCPUs, summing to 67 s.", "r²SCAN single point, 6 runs: from 8 s (2 atoms, 3,072 k-points) to 59 s (2 atoms, 3,600 k-points) on 4 vCPUs (Intel Xeon), summing to 3.2 min.", "r²SCAN single point, 2 runs (12 atoms, 144 k-points, cell with vacuum): 22 to 23 s each on 16 vCPUs (Intel Xeon).", "Together these used 78 vCPU-minutes.", "These runs were for 5 cuts of its faces together."]}}